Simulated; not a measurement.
{"formula": "Cs3Cr2Cl9", "space_group": "P6_3/mmc", "property": "phonon spectrum", "method": {"name": "harmonic phonons by finite displacements in r²SCAN+U+rVV10", "program": "The DFT code for the forces and phonopy 4.13 for the interpolation, with our own scripts for the force constants and sums", "known_error": "In our tests of r²SCAN on magnetic insulators, mostly with a U, the highest optical frequency at Γ, without any longitudinal shift, was typically 1% from the measured one and at worst 35% (17 crystals), and the entropy, which lacks the spins' part, up to 22% too low (4)."}, "notes": ["The force constants are from frozen waves at 6 distinct wavevectors, on a superlattice that is at least 14 Å across.", "Its magnetic state has less symmetry than its space group, as has any distortion that comes with it, which can split modes, and where it makes two kinds of one named point, the softer is listed.", "The LO–TO splitting is from Born charges and ε∞ found by perturbation theory with PBEsol+U, on the crystal as relaxed in PBEsol+U, with a U of 2.8 eV on Cr, so the longitudinal modes and the highest frequency are less sure than the rest.", "The optical frequencies at Γ are without the shift of the longitudinal modes.", "The sums over the modes are given whether or not the crystal survives to each temperature, and leave out anharmonicity, thermal expansion and the spins' part.", "An instability between the calculated wavevectors could be missed, as could a weak one to a uniform strain.", "The Debye temperature is that of a Debye spectrum with the same mean frequency, and can lie far from the usual one, which rests on the sound waves.", "The dispersion's lines are in the reciprocal axes of the conventional cell, and run from Γ up to the wave that doubles the primitive cell. A point with * is interpolated, which is least sure for the lowest branches, and can make a real mode imaginary. At ζ = 0 the longitudinal modes have their shift for that direction. The moments make some equivalent directions unlike. Each line is only one of those, and its indices don't say which.", "The remaining notes are on the crystal's structure and ground state.", "In our tests on five chlorides and bromides, the gap in r²SCAN with a U was up to 1.5 eV too narrow.", "r²SCAN+U+rVV10 can choose the wrong magnetic order, or give one to a crystal that really has none."], "structure": {"cell": {"a": 7.155, "c": 17.73}, "sites": [["Cs", "2b", 0, 0, 0.25], ["Cs", "4f", "1/3", "2/3", 0.0771], ["Cr", "4f", "1/3", "2/3", 0.661], ["Cl", "6h", 0.5159, 0.0318, 0.25], ["Cl", "12k", 0.1776, 0.3552, 0.5914]], "relaxed_in": "r²SCAN+U+rVV10 (U = 1 eV on Cr)", "starting_structure": "a measured one from the Crystallography Open Database"}, "values": {"has_imaginary_modes": false, "highest_frequency_cm-1": 372, "optical_frequencies_at_gamma_cm-1": [26, 26, 31, 31, 40, 48, 48, 55, 56, 56, 57, 57, 58, 59, 61, 72, 75, 75, 75, 79, 79, 79, 79, 80, 83, 83, 83, 104, 106, 106, 107, 110, 110, 136, 136, 142, 143, 145, 145, 146, 146, 160, 160, 161, 161, 172, 172, 173, 174, 184, 185, 194, 194, 194, 194, 197, 197, 197, 197, 199, 200, 234, 234, 235, 235, 258, 267, 279, 279, 329, 330, 332, 334, 335, 349, 349, 354, 354, 358, 365, 365], "highest_longitudinal_frequency_at_gamma_cm-1": 370, "frequencies_at_zone_boundary_cm-1": {"A": [14, 14, 14, 14, 26, 26, 41, 41, 41, 41, 55, 55, 57, 57, 57, 57, 62, 62, 78, 78, 78, 78, 80, 80, 80, 80, 81, 81, 81, 81, 105, 105, 108, 108, 108, 108, 136, 136, 142, 142, 146, 146, 146, 146, 160, 160, 160, 160, 173, 173, 173, 173, 186, 186, 194, 194, 194, 194, 197, 197, 197, 197, 199, 199, 234, 234, 234, 234, 266, 266, 279, 279, 332, 332, 332, 332, 352, 352, 352, 352, 358, 358, 365, 365], "M": [33, 34, 41, 41, 44, 46, 51, 51, 51, 52, 53, 55, 56, 59, 62, 64, 69, 70, 70, 71, 74, 75, 76, 77, 78, 79, 87, 87, 90, 90, 109, 110, 111, 112, 112, 115, 132, 133, 143, 145, 145, 145, 146, 148, 157, 159, 162, 163, 171, 172, 174, 175, 183, 183, 193, 194, 195, 195, 196, 196, 197, 197, 199, 199, 234, 235, 242, 243, 255, 257, 275, 275, 324, 329, 330, 333, 334, 346, 349, 352, 353, 354, 361, 372], "L": [37, 37, 37, 37, 48, 48, 49, 49, 53, 53, 53, 53, 58, 58, 63, 63, 69, 69, 72, 72, 74, 74, 76, 76, 78, 78, 87, 87, 91, 91, 108, 108, 113, 113, 113, 113, 132, 132, 144, 144, 146, 146, 147, 147, 158, 158, 162, 162, 172, 172, 174, 174, 183, 183, 193, 193, 195, 195, 196, 196, 197, 197, 199, 199, 234, 234, 242, 242, 256, 256, 275, 275, 327, 327, 331, 331, 339, 339, 351, 351, 354, 354, 368, 368]}, "dispersion_cm-1": {"(ζ, 0, 0)": {"ζ = 0": [0, 0, 0, 26, 26, 31, 31, 40, 48, 48, 55, 56, 57, 57, 57, 58, 59, 61, 72, 75, 75, 75, 79, 79, 79, 80, 83, 83, 83, 93, 104, 106, 106, 107, 110, 113, 136, 136, 142, 143, 145, 145, 146, 146, 160, 160, 161, 161, 172, 172, 173, 173, 184, 185, 194, 194, 194, 195, 197, 197, 197, 197, 199, 200, 234, 234, 235, 236, 258, 267, 279, 279, 329, 330, 332, 335, 335, 349, 349, 354, 358, 365, 365, 370], "ζ = 1/4*": [20, 22, 33, 35, 36, 40, 44, 47, 51, 53, 54, 55, 56, 58, 59, 59, 61, 61, 70, 71, 75, 76, 77, 80, 80, 81, 86, 86, 88, 88, 107, 107, 109, 109, 110, 114, 133, 135, 144, 144, 144, 145, 147, 147, 158, 160, 161, 162, 172, 173, 173, 174, 183, 184, 194, 194, 195, 195, 197, 197, 197, 198, 198, 198, 234, 235, 238, 239, 256, 262, 277, 277, 327, 329, 333, 334, 334, 349, 350, 353, 355, 359, 360, 371], "ζ = 1/2": [33, 34, 41, 41, 44, 46, 51, 51, 51, 52, 53, 55, 56, 59, 62, 64, 69, 70, 70, 71, 74, 75, 76, 77, 78, 79, 87, 87, 90, 90, 109, 110, 111, 112, 112, 115, 132, 133, 143, 145, 145, 145, 146, 148, 157, 159, 162, 163, 171, 172, 174, 175, 183, 183, 193, 194, 195, 195, 196, 196, 197, 197, 199, 199, 234, 235, 242, 243, 255, 257, 275, 275, 324, 329, 330, 333, 334, 346, 349, 352, 353, 354, 361, 372]}, "(ζ, ζ, 0)": {"ζ = 0": [0, 0, 0, 26, 26, 31, 31, 40, 48, 48, 55, 56, 57, 57, 57, 58, 59, 61, 72, 75, 75, 75, 79, 79, 79, 80, 83, 83, 83, 93, 104, 106, 106, 107, 110, 113, 136, 136, 142, 143, 145, 145, 146, 146, 160, 160, 161, 161, 172, 172, 173, 173, 184, 185, 194, 194, 194, 195, 197, 197, 197, 197, 199, 200, 234, 234, 235, 236, 258, 267, 279, 279, 329, 330, 332, 335, 335, 349, 349, 354, 358, 365, 365, 370], "ζ = 1/3*": [39, 41, 43, 47, 49, 50, 50, 51, 52, 54, 54, 54, 55, 56, 59, 62, 69, 69, 70, 70, 73, 73, 77, 78, 80, 80, 86, 87, 91, 91, 110, 111, 111, 112, 112, 114, 132, 132, 143, 145, 145, 146, 146, 148, 159, 161, 161, 161, 172, 173, 174, 174, 182, 183, 194, 194, 195, 195, 195, 196, 197, 197, 199, 199, 233, 235, 243, 243, 255, 255, 274, 274, 325, 326, 333, 333, 333, 345, 352, 353, 356, 356, 357, 367], "ζ = 1/2": [33, 34, 41, 41, 44, 46, 51, 51, 51, 52, 53, 55, 56, 59, 62, 64, 69, 70, 70, 71, 74, 75, 76, 77, 78, 79, 87, 87, 90, 90, 109, 110, 111, 112, 112, 115, 132, 133, 143, 145, 145, 145, 146, 148, 157, 159, 162, 163, 171, 172, 174, 175, 183, 183, 193, 194, 195, 195, 196, 196, 197, 197, 199, 199, 234, 235, 242, 243, 255, 257, 275, 275, 324, 329, 330, 333, 334, 346, 349, 352, 353, 354, 361, 372]}, "(0, 0, ζ)": {"ζ = 0": [0, 0, 0, 26, 26, 31, 31, 40, 48, 48, 55, 56, 56, 57, 57, 58, 59, 62, 75, 75, 75, 79, 79, 79, 79, 80, 83, 83, 83, 87, 104, 106, 106, 107, 110, 110, 136, 136, 142, 143, 145, 145, 146, 146, 159, 159, 161, 161, 172, 172, 173, 173, 185, 186, 194, 194, 194, 194, 197, 197, 197, 197, 199, 200, 234, 234, 235, 235, 265, 267, 279, 279, 329, 330, 335, 335, 349, 349, 354, 354, 355, 358, 365, 365], "ζ = 1/4*": [7, 7, 14, 21, 21, 36, 36, 36, 46, 46, 55, 56, 57, 57, 57, 57, 61, 62, 76, 76, 77, 79, 79, 79, 79, 80, 82, 82, 83, 85, 104, 106, 106, 106, 110, 110, 136, 136, 142, 143, 145, 145, 146, 146, 160, 160, 161, 161, 172, 173, 173, 173, 185, 186, 194, 194, 194, 194, 197, 197, 197, 197, 199, 200, 234, 234, 235, 235, 265, 267, 279, 279, 330, 330, 334, 334, 350, 350, 353, 353, 356, 358, 365, 365], "ζ = 1/2": [14, 14, 14, 14, 26, 26, 41, 41, 41, 41, 55, 55, 57, 57, 57, 57, 62, 62, 78, 78, 78, 78, 80, 80, 80, 80, 81, 81, 81, 81, 105, 105, 108, 108, 108, 108, 136, 136, 142, 142, 146, 146, 146, 146, 160, 160, 160, 160, 173, 173, 173, 173, 186, 186, 194, 194, 194, 194, 197, 197, 197, 197, 199, 199, 234, 234, 234, 234, 266, 266, 279, 279, 332, 332, 332, 332, 352, 352, 352, 352, 358, 358, 365, 365]}}, "density_of_states": {"bin_width_cm-1": 20, "percent_of_modes": [0, 4, 13, 12, 6, 7, 2, 9, 7, 14, 0, 3, 3, 3, 0, 0, 6, 6, 2]}, "mean_frequency_cm-1": 160, "mean_frequency_by_element_cm-1": {"Cs": 59, "Cr": 246, "Cl": 175}, "debye_temperature_of_the_mean_frequency_K": 308, "widest_gap_cm-1": 45, "branch_groups": [{"branches": 30, "range_cm-1": [0, 93], "kinetic_energy_percent": {"Cs": 59, "Cl": 33}}, {"branches": 6, "range_cm-1": [104, 115], "kinetic_energy_percent": {"Cl": 97}}, {"branches": 2, "range_cm-1": [132, 136], "kinetic_energy_percent": {"Cl": 77, "Cr": 19}}, {"branches": 6, "range_cm-1": [142, 148], "kinetic_energy_percent": {"Cl": 93}}, {"branches": 4, "range_cm-1": [157, 163], "kinetic_energy_percent": {"Cl": 97}}, {"branches": 4, "range_cm-1": [171, 175], "kinetic_energy_percent": {"Cl": 73, "Cr": 27}}, {"branches": 2, "range_cm-1": [182, 186], "kinetic_energy_percent": {"Cl": 94}}, {"branches": 10, "range_cm-1": [193, 200], "kinetic_energy_percent": {"Cl": 93}}, {"branches": 4, "range_cm-1": [233, 243], "kinetic_energy_percent": {"Cl": 96}}, {"branches": 2, "range_cm-1": [255, 267], "kinetic_energy_percent": {"Cl": 76, "Cr": 24}}, {"branches": 2, "range_cm-1": [274, 279], "kinetic_energy_percent": {"Cl": 93}}, {"branches": 12, "range_cm-1": [324, 372], "kinetic_energy_percent": {"Cr": 52, "Cl": 48}}], "zero_point_energy_meV_per_atom": 29.8, "vibrational_free_energy_meV_per_atom": {"50 K": 29, "100 K": 23, "200 K": 0, "298 K": -34, "600 K": -180, "1000 K": -434}, "vibrational_entropy_J_per_K_mol_atoms": {"50 K": 6.2, "100 K": 15.1, "200 K": 28.5, "298 K": 37.6, "600 K": 54.4, "1000 K": 67.0}, "isochoric_heat_capacity_J_per_K_mol_atoms": {"50 K": 9.3, "100 K": 16.4, "200 K": 21.8, "298 K": 23.4, "600 K": 24.5, "1000 K": 24.8}, "isochoric_specific_heat_at_298_K_J_per_g_K": 0.398, "mean_on_site_force_constant_N_per_m": {"Cs": 30, "Cr": 226, "Cl": 78}, "rms_displacement_along_one_axis_at_298_K_Å": {"Cs": 0.152, "Cr": 0.123, "Cl": 0.144}, "rms_displacement_along_one_axis_at_0_K_Å": {"Cs": 0.049, "Cr": 0.047, "Cl": 0.061}, "rms_displacement_by_axis_at_298_K_Å": {"Cs": {"c": 0.158, "perpendicular to c": 0.148}, "Cr": {"c": 0.125, "perpendicular to c": 0.122}, "Cl": {"c": 0.146, "perpendicular to c": 0.143}}}, "ground_state": {"method": "r²SCAN+U+rVV10", "program": "dft", "energy_above_hull_meV_per_atom": 0, "magnetic_order": "antiferromagnetic"}, "notes_on_the_results": {"notes": ["The zone's boundary is listed only where a wave doubles the cell. The softest mode there has 49% of its kinetic energy on Cs, 39% on Cl and 12% on Cr, and moves the atoms mostly perpendicular to c.", "The forces are those of its calculated antiferromagnetic order at 0 K."]}, "run_times": {"this_property": ["r²SCAN+U+rVV10 single point, 110 runs (spin-polarised): from 38 s (56 atoms, 16 k-points) to 2.2 min (112 atoms, 8 k-points) on 16 vCPUs (AMD EPYC), summing to 2.6 h.", "PBEsol+U single point, 2 runs (56 atoms, spin-polarised): 15 s (8 k-points) and 32 s (30 k-points) on 16 vCPUs (AMD EPYC).", "PBEsol+U relaxation (56 atoms, 8 k-points, spin-polarised, 6 steps): 28 s on 16 vCPUs (AMD EPYC).", "PBEsol+U single point with band energies, 2 runs (56 atoms, 30 k-points, spin-polarised): 78 s (bands at 30 k-points) and 86 s (bands at 29 k-points) on 16 vCPUs (AMD EPYC).", "PBEsol+U DFPT permittivity and Born charges with their ground state (56 atoms, 12 k-points, further k-points of its own for the field's response, spin-polarised): 2.5 min on 16 vCPUs (AMD EPYC).", "phonopy, phonon spectrum and thermal properties from given force constants (28 atoms): 6 s on 4 vCPUs (AMD EPYC).", "phonopy, phonon density of states from given force constants (28 atoms): 3 s on 4 vCPUs (AMD EPYC).", "phonopy, phonon dispersion from given force constants (28 atoms): 2 s on 4 vCPUs (AMD EPYC).", "Together these used 43 vCPU-hours."]}}